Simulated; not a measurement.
{"formula": "YAgSi", "space_group": "P2_1/m", "property": "relaxed structure and formation energy", "method": {"name": "r²SCAN", "program": "dft", "known_error": "On alloys and other crystals with few anions or none in our tests, it missed measured formation enthalpies by 0.05 eV per atom and volumes by 1.5% on average. Its competing phases and elements may have used any of our builds. Put on one zero, their energies agreed within 0.13 meV per atom in nine of ten, but about one magnetic run in fifty ended in another state."}, "notes": ["A learned potential took the relaxation's first steps, and DFT finished it. No distortion of lower symmetry was looked for, except any that an order of spins or orbitals brings, so the crystal may be unstable against one.", "The hull is built from a list of measured and predicted phases of these elements, in the same method. Most of those were relaxed by a learned potential and then loosely by DFT, which in a few left the potential's cell as it was.", "In our tests the cohesive energies of 22 transition metals missed by 0.4 eV per atom on average, and a compound carries its elements' errors in proportion.", "The states at the Fermi level are averaged over about 0.1 eV.", "A label such as Y1 counts that element's sites, in the structure's order.", "The formation energy is relative to hcp Y (ferromagnetic in r²SCAN, unlike the real metal; the moments lower that metal by about 40 meV per Y atom), fcc Ag and diamond Si."], "caution": "Some of these results are doubtful; see the notes after them.", "values": {"formation_energy_eV_per_atom": -0.637, "energy_above_hull_meV_per_atom": 0, "cohesive_energy_eV_per_atom": 4.52, "band_gap_eV": 0.0, "states_at_fermi_level_per_eV_per_atom": 0.09, "unenhanced_sommerfeld_coefficient_mJ_per_K2_per_mol_of_atoms": 0.21, "density_g_per_cm3": 6.23, "volume_Å3_per_atom": 19.99, "magnetic_order": "none", "dimensions_of_bonding": 3, "is_polar": false, "nearest_neighbours_Å": {"Ag–Si": 2.64, "Y–Si": 2.92}, "neighbours": {"Y1": "5 Si (1 at 2.95, 2 at 2.98 and 2 at 3.03 Å), 7 Ag at 3.11 to 3.36 Å and 3 Y (1 at 3.65 and 2 at 3.67 Å)", "Y2": "5 Si (2 at 2.95 and 3 at 2.99 Å), 5 Ag (2 at 3.17, 1 at 3.30 and 2 at 3.31 Å) and 5 Y (2 at 3.67, 2 at 3.68 and 1 at 3.69 Å)", "Y3": "5 Si (1 at 2.92 and 4 at 2.99 Å), 6 Ag at 3.16 to 3.44 Å and 4 Y (1 at 3.65, 2 at 3.66 and 1 at 3.69 Å)", "Ag1": "4 Si (1 at 2.67, 1 at 2.75 and 2 at 2.76 Å), 3 Ag (1 at 2.94 and 2 at 3.01 Å) and 5 Y (1 at 3.16, 2 at 3.17 and 2 at 3.26 Å)", "Ag2": "4 Si (2 at 2.64, 1 at 2.66 and 1 at 2.79 Å), 6 Y at 3.11 to 3.31 Å and 2 Ag at 3.14 Å", "Ag3": "4 Si (2 at 2.66, 1 at 2.71 and 1 at 2.73 Å), 1 Ag at 2.94 Å and 7 Y at 3.17 to 3.44 Å", "Si1": "5 Ag (2 at 2.66, 1 at 2.75 and 2 at 2.76 Å) and 4 Y (1 at 2.92, 1 at 2.95 and 2 at 2.99 Å)", "Si2": "3 Ag (1 at 2.66, 1 at 2.67 and 1 at 2.71 Å) and 6 Y (2 at 2.98 and 4 at 2.99 Å)", "Si3": "4 Ag (2 at 2.64, 1 at 2.73 and 1 at 2.79 Å) and 5 Y (2 at 2.95, 1 at 2.99 and 2 at 3.03 Å)"}, "lowest_mixture_of_other_formulas": [{"formula": "YSi", "space_group": "Cmcm", "share_of_atoms": 0.667, "formation_energy_eV_per_atom": -0.9, "structure_is_from": "the Materials Project"}, {"formula": "Ag", "share_of_atoms": 0.333}], "energy_above_that_mixture_meV_per_atom": -37}, "structure": {"cell": {"a": 7.074, "b": 4.216, "c": 12.063, "beta": 90.36}, "sites": [["Y", "2e", 0.0222, 0.25, 0.2055], ["Y", "2e", 0.5219, 0.25, 0.1247], ["Y", "2e", 0.6609, 0.25, 0.4202], ["Ag", "2e", 0.005, 0.25, 0.5888], ["Ag", "2e", 0.1482, 0.25, 0.9589], ["Ag", "2e", 0.6409, 0.25, 0.705], ["Si", "2e", 0.2477, 0.25, 0.4118], ["Si", "2e", 0.2657, 0.25, 0.7497], ["Si", "2e", 0.7591, 0.25, 0.9205]], "relaxed_in": "r²SCAN", "before_relaxation": {"source": "a calculated one from the Alexandria database", "space_group": "P2_1/m", "cell": {"a": 7.097, "b": 4.226, "c": 12.122, "beta": 90.4}, "sites": [["Y", "2e", 0.0232, 0.25, 0.2066], ["Y", "2e", 0.5237, 0.25, 0.1238], ["Y", "2e", 0.6595, 0.25, 0.4195], ["Ag", "2e", 0.0051, 0.25, 0.5892], ["Ag", "2e", 0.1481, 0.25, 0.9594], ["Ag", "2e", 0.6394, 0.25, 0.7043], ["Si", "2e", 0.2476, 0.25, 0.4131], ["Si", "2e", 0.2655, 0.25, 0.7501], ["Si", "2e", 0.7583, 0.25, 0.9191]]}}, "notes_on_the_results": {"notes": ["Another structure of this formula, one from the Materials Project in space group P-62m, lies 4 meV per atom below the crystal, which counts as a tie, and has nearly the same volume.", "The relaxed crystal is itself among the listed phases, one from Alexandria.", "No lower state came from starting with parallel spins.", "It has no gap, as the valence and conduction bands overlap, by at least 0.25 eV."]}, "run_times": {"relaxation_and_ground_state": ["The learned potential PET-MAD, first guess at the structure, which DFT may not use (18 atoms): 12 s on 4 vCPUs (AMD EPYC).", "r²SCAN single point (18 atoms, 24 k-points, spin-polarised): 46 s on 4 vCPUs (Intel Xeon).", "r²SCAN single point, 4 runs (18 atoms): from 7 s (100 k-points, light settings) to 18 s (100 k-points, spin-polarised, light settings) on 16 vCPUs, summing to 50 s.", "r²SCAN relaxation (18 atoms, 135 k-points, 5 steps): 12 s on 16 vCPUs (AMD EPYC).", "r²SCAN single point with band energies, 3 runs (18 atoms, 120 k-points): from 8 s (bands at 20 k-points) to 32 s (bands at 182 k-points) on 16 vCPUs, summing to 50 s.", "Together these used 34 vCPU-minutes."]}}